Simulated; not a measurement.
{"formula": "TaV5S2", "space_group": "Immm", "property": "optical response and colour of a metal", "method": {"name": "r²SCAN", "program": "dft", "known_error": "In our tests on 21 metals, its reflectance near 633 nm missed the measured one by 4 percentage points in the median, but by 19 to 28 in copper, TiN and AuAl₂, and in an earlier test by 38 in VN."}, "notes": ["The spectrum is that of independent particles, without local fields or spin–orbit coupling. The free electrons' damping isn't calculated, but taken as 0.1 eV. The transitions between bands are smeared by 0.1 eV, and their lifetimes, which would smooth peaks and dips, are left out.", "A reflectance is a flat surface's at normal incidence, and the colour is that of its mirror reflection in daylight. They and ε are means over polarisations. The film is free-standing and has that mean ε, and the sunlight is AM1.5G. The sphere is far smaller than the wavelength, and a value for a range is a mean over photon energy.", "These are the figures of the magnetic order that is given, and can change much with that order. The plasma energy and colour can be far off if the moments are false.", "The lowest plasmon is taken as the first energy at which ε₁ rises through zero with an ε₂ under 2, or under 5 if that zero is sharp. The strongest peak of energy loss can lie far higher. Over 8 eV ε₁ often grazes zero, so the plasmon can be many eV wide, and another zero could have counted. Its energy hasn't been tested against measurement."], "caution": "The crystal's structure or ground state is in some doubt; see the notes after the results.", "values": {"unscreened_plasma_energy_of_free_electrons_eV": 3.08, "least_unscreened_plasma_energy_over_polarisations_eV": 1.68, "polarisation_of_plasmon_and_onset": "along b", "lowest_plasmon_eV": 22.05, "interband_onset_eV": null, "reflectance_percent": {"450 nm": 56, "550 nm": 55, "633 nm": 54, "650 nm": 54}, "permittivity_at_633_nm": {"ε1": 6.1, "ε2": 25}, "interband_ε2": {"0.5 eV": 72, "0.75 eV": 51, "1 eV": 42, "1.25 eV": 38, "1.5 eV": 30, "2 eV": 25, "3 eV": 22, "5 eV": 10}, "colour_CIELAB": {"L*": 79, "a*": 0, "b*": -1, "C*": 1}, "sunlight_absorbed_by_an_opaque_piece_percent": 41, "daylight_through_a_10_nm_film_percent": 17, "width_of_hyperbolic_range_eV": 0.0, "absorption_of_a_small_sphere_in_water_um2_per_um3": {"400 to 700 nm": 10, "700 to 1350 nm": 4.2}, "mean_interband_ε2_from_800_to_2500_nm": 44}, "structure": {"cell": {"a": 3.119, "b": 6.133, "c": 11.557}, "sites": [["Ta", "2a", 0, 0, 0], ["V", "2d", 0.5, 0, 0.5], ["V", "8l", 0, 0.2478, 0.3648], ["S", "4j", 0.5, 0, 0.2873]], "relaxed_in": "r²SCAN", "starting_structure": "a calculated one from the Alexandria database"}, "ground_state": {"method": "r²SCAN", "program": "dft", "energy_above_hull_meV_per_atom": 146, "magnetic_order": "antiferromagnetic", "kind_of_order_is_decided_in_this_method": false}, "notes_on_the_results": {"notes": ["The free electrons' plasma energy is 3.08 eV (3.0 along a, 4.1 along b and 1.7 along c). The plasmon is given for light polarised along b, where the crystal conducts best. That polarisation's ε₁ first rises through zero at 1.08 eV, but with an ε₂ of 36 that is too damped to count as a plasmon. The lowest zero that is sharp, or has little loss, is the plasmon at 22.05 eV.", "For light polarised along b, the ε₂ of the transitions between bands is already over 1 at 0.3 eV, the lowest energy that is looked at, so no onset is given. A clear window, in which it stays under 1 just above the plasmon, is looked for only where the plasmon lies under 5 eV.", "The absorption of a small sphere of it in water has no strong, clear peak between 0.5 and 5 eV, but rises to 51 μm² per μm³ by 5 eV. The sphere's plasmon needs ε₁ near −3.5 and a small ε₂.", "From 0.3 eV, the lowest energy that is looked at, to 1.08 eV, ε₁ is negative for one polarisation and positive for another, and that is the widest of several such stretches. But to count as hyperbolic it has to be larger in size than ε₂ in both, and no such range is 0.05 eV wide. Within that stretch it comes nearest at 0.30 eV, where ε is −48 + 137i along a, −124 + 181i along b and 50 + 120i along c.", "The remaining notes are on the crystal's structure and ground state.", "The magnetic order is undecided, since the lowest states are too close to rank with confidence. DFT often gives a metal weak moments that the real one lacks, so this one's may not be real."]}, "run_times": {"this_property": ["r²SCAN single point with independent-particle optics (8 atoms, 960 k-points, 480-point k-mesh for the optics, 111 bands, k·p interpolation between the k-points, spin-polarised): 93 s on 16 vCPUs (Intel Xeon)."]}}